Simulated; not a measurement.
{"formula": "MnRe2O8", "space_group": "C2/m", "property": "lattice thermal conductivity", "of": {"temperature_K": 600}, "method": {"name": "the phonons' Boltzmann equation with three-phonon, four-phonon and isotope scattering but none by spins, and wave-like tunnelling between branches, on forces from r²SCAN+U+rVV10", "program": "The DFT code, phono3py 4.13 and FourPhonon 1.3, with our own scripts for the force constants", "known_error": "In our tests near 300 K, some in PBEsol, crystals that were too anharmonic for this method or had imaginary modes came out at 0.3 to 4 times the measured value."}, "notes": ["The crystal is taken as perfectly ordered, and any mixing of its elements on one kind of site, as in a solid solution, would usually lower the conductivity, and greatly if their masses differ widely.", "The forces are those of the antiferromagnetic state that was calculated, at 0 K. Heat that the spins carry is left out, and so is their scattering of phonons. That scattering would lower the lattice's part, above all where the spins are disordered. In our test at 300 K, MnF₂, MnO and MnTe, and NiO and Fe₂O₃ with a U, came out at 0.7 to 1.4 times their measured conductivities, but Cr₂O₃ at 3.4 times.", "An element's sites are numbered in the order in which the structure lists them.", "Wavevectors q are in the reciprocal axes of the conventional cell.", "The values leave out spin–orbit coupling.", "The remaining notes are on the crystal's structure and ground state.", "In our tests on oxides, the gap in r²SCAN with a U missed measured ones by 0.5 eV on average, and was about as often too wide as too narrow.", "r²SCAN+U+rVV10 can choose the wrong magnetic order, or give one to a crystal that really has none."], "caution": "Some of these results are doubtful; see the notes after them.", "structure": {"cell": {"a": 9.954, "b": 5.946, "c": 5.4, "beta": 92.5}, "sites": [["Mn", "2a", 0, 0, 0], ["Re", "4i", 0.3304, 0, 0.3092], ["O", "4i", 0.1561, 0, 0.2853], ["O", "4i", 0.3743, 0, 0.6193], ["O", "8j", 0.1123, 0.2569, 0.8289]], "relaxed_in": "r²SCAN+U+rVV10 (U = 1.7 eV on Mn)", "starting_structure": "a calculated one from the Materials Project"}, "values": {"conductivity_W_per_m_K": null}, "ground_state": {"method": "r²SCAN+U+rVV10", "program": "dft", "energy_above_hull_meV_per_atom": 0, "magnetic_order": "antiferromagnetic"}, "notes_on_the_results": {"notes": ["The conductivity isn't settled, since the calculation gives its phonons a mean width of 19.2% of their frequencies, counting none as over 100%, which is too wide for the method, whose limit is 8%. That width may be the method's error, since the crystal has stiff bonds, with phonons up to 1014 cm⁻¹, and where such bonds swing, as in a molecular ion, this method can overstate four-phonon scattering. Without four-phonon scattering, whose calculated rates are unsure once they are so high, the mean width would be 5.8%. The fitted force constants give no imaginary phonon.", "Much of the heat would pass by tunnelling between modes, which this method overestimates in a crystal of weakly bound layers, chains or molecules. The solution itself came to 0.97 W/(m K), as a mean over directions. That and the figures below may be far off, and count as no values. In our tests, crystals that were too anharmonic mostly came out at 0.4 to 0.9 times their measured conductivities, but CuI at 4 times. The force constants were fitted to the forces in 62 randomly displaced supercells, with Born charges found by perturbation theory with PBEsol+U, on the crystal as relaxed in that, with a U of 3.9 eV on Mn.", "By direction, the solution came to 1.06 W/(m K) along a, 1.11 along b and 0.73 along c. The lowest isn't settled, since much of it is tunnelling between modes, which this method overestimates across weakly bound layers or chains.", "The heat capacity is 2.56 MJ/(m³ K). In displacements as large as classical thermal motion's, the cubic forces are 20% of the harmonic ones. The strongest bonds set that figure, which says little of a loosely held atom. Over all the modes, most of which carry little heat, the phonons' widths are on average 19.2% of their frequencies, and would be 5.8% without four-phonon scattering. Four-phonon collisions make 44% of the scattering of those that carry the heat.", "Half of the heat is carried by phonons below 40 cm⁻¹, and nine tenths below 169, in a spectrum that reaches 1014 and whose widest gap runs from 398 to 892. Half is carried by free paths of over 3.7 nm, in modes that hold 1.2% of the heat capacity. Half is carried by phonons that are faster than 2.0 km/s, and half by those that live longer than 1.7 ps. These medians follow whichever modes still carry the heat, so more scattering can raise them.", "By frequency, in steps of 50 cm⁻¹ from zero, the shares of the heat are 63, 23, 2, 3, 2, 1 and 4%, with 3% above 350. By branch, counted from the lowest at each wavevector, the first 6 carry 19, 39, 22, 2, 3 and 1%, and the other 27 together 14%.", "These are the 8 modes with the largest shares of the heat on this mesh of 810 wavevectors, each with its number of equivalent wavevectors, its frequency, speed and lifetime, and their joint share: branch 3 at q = (0, 1/9, 1/9), ×4, 32 cm⁻¹, 3.8 km/s, 3.1 ps, 2.0%; branch 3 at q = (0, 1/9, 0), ×2, 25 cm⁻¹, 3.9 km/s, 5.2 ps, 1.9%; branch 2 at q = (1/5, 1/9, −1/9), ×4, 19 cm⁻¹, 2.0 km/s, 10 ps, 1.8%; branch 1 at q = (1/5, 1/9, 0), ×4, 15 cm⁻¹, 2.4 km/s, 6.6 ps, 1.7%; branch 2 at q = (0, 0, 1/9), ×2, 13 cm⁻¹, 2.1 km/s, 14 ps, 1.6%; branch 3 at q = (1/5, 1/9, 0), ×4, 33 cm⁻¹, 3.8 km/s, 2.3 ps, 1.5%; branch 2 at q = (1/5, 1/9, 0), ×4, 21 cm⁻¹, 2.4 km/s, 5.4 ps, 1.4%; branch 2 at q = (1/5, 0, 0), ×2, 13 cm⁻¹, 2.5 km/s, 8.2 ps, 1.4%. The modes nearest Γ also stand for the longer waves that the mesh misses, so their shares, and those of the lowest frequencies, depend on the mesh. The four-phonon rates are sampled at random, so the lifetime and share of a mode that is scattered mostly that way can be far off.", "It would be 53% higher without four-phonon scattering, the same with one isotope of each element, and the same by relaxation times, which treat every collision as resisting the flow. Tunnelling between modes gives 54% of it, or 0.52 W/(m K), which is left out of the shares of the heat above. Our own correction for the longest sound waves, which phono3py's mesh samples poorly, gives 5% of the conductivity. In grains of 100 nm, whose walls scatter every phonon, it is 0.94 W/(m K), or 97% as much. That includes 0.52 W/(m K) of tunnelling, which was calculated again with the walls' scattering added to the modes' widths. Of the heat in those grains, tunnelling aside, half is carried below 42 cm⁻¹ and nine tenths below 182, and the lowest three branches carry 79%. Tunnelling isn't calculated again for the mean values without four-phonon scattering and with one isotope of each element, but is held at 0.52 W/(m K).", "By the fitted force constants, the lowest optical mode at Γ is 57 cm⁻¹, with 66% of its kinetic energy on O (61% on O3) and 34% on Re; and the lowest mode of the waves that double the cell, at q = (1/2, 1/2, 1/2), is 28 cm⁻¹, with 53% of its kinetic energy on Re, 34% on O (14% on O2 and 13% on O3) and 13% on Mn. Under 40 cm⁻¹ the fit can be off by tens of cm⁻¹, and can hide a weak instability. A mode can be low because its atoms are heavy, so these shares needn't show which atom is held most loosely.", "At 600 K its phonons are strongly damped. Heat then also shifts their frequencies, which is left out, and can change the value by a third or more. The widths and the four-phonon share may be too high, and the conductivity too low, since the crystal has stiff bonds, with phonons up to 1014 cm⁻¹, and where such bonds swing, as in a molecular ion, this method can overstate four-phonon scattering.", "A separate calculation of its harmonic spectrum, by frozen waves, found no imaginary mode at its own wavevectors.", "The remaining notes are on the crystal's structure and ground state.", "The crystal's relaxation began in space group P-3 with 11 atoms in the primitive cell, and didn't keep that symmetry.", "An estimate puts this formula's other structure higher. It rests on a stored DFT result in the DFT code's r²SCAN+U+rVV10."]}, "run_times": {"this_property": ["Drawing of randomly displaced supercells: 2 s on 4 vCPUs (AMD EPYC).", "r²SCAN+U+rVV10 single point, 68 runs (spin-polarised): from 11 s (66 atoms, 4 k-points) to 62 s (110 atoms, 2×2×2 k-mesh) on 16 vCPUs (AMD EPYC), summing to 34 min.", "PBEsol+U single point (22 atoms, 36 k-points, spin-polarised): 15 s on 4 vCPUs (AMD EPYC).", "PBEsol+U relaxation, 3 runs (22 atoms, spin-polarised): from 11 s (30 k-points, 2 steps) to 20 s (36 k-points, 11 steps) on 16 vCPUs (AMD EPYC), summing to 44 s.", "PBEsol+U single point with band energies, 2 runs (22 atoms, 108 k-points, spin-polarised): 15 s (bands at 23 k-points) and 19 s (bands at 64 k-points) on 16 vCPUs (AMD EPYC).", "PBEsol+U DFPT permittivity and Born charges with their ground state (22 atoms, 30 k-points, further k-points of its own for the field's response, spin-polarised): 32 s on 16 vCPUs (AMD EPYC).", "phono3py and FourPhonon, phonon Boltzmann transport with three-phonon scattering and randomly sampled four-phonon processes, after a fit of force constants to given forces (11 atoms, 810 three-phonon q-points): 5.3 min on 16 vCPUs (AMD EPYC).", "Together these used 11 vCPU-hours."]}}